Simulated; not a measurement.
{"formula": "FeNi", "space_group": "P6_3/mmc", "property": "relaxed structure and formation energy", "method": {"name": "r²SCAN", "program": "dft", "known_error": "On magnetic metals in our tests, it missed measured formation enthalpies by 0.08 eV per atom and volumes by 2% on average. Its competing phases and elements may have used any of our builds. Put on one zero, their energies agreed within 0.13 meV per atom in nine of ten, but about one magnetic run in fifty ended in another state."}, "notes": ["A learned potential took the relaxation's first steps, and DFT finished it. No distortion of lower symmetry was looked for, except any that an order of spins or orbitals brings, so the crystal may be unstable against one.", "The hull is built from a list of measured and predicted phases of these elements, in the same method. Most of those were relaxed by a learned potential and then loosely by DFT, which in a few left the potential's cell as it was.", "In our tests the cohesive energies of 22 transition metals missed by 0.4 eV per atom on average, and a compound carries its elements' errors in proportion.", "The states at the Fermi level are averaged over about 0.1 eV.", "The formation energy is relative to ferromagnetic bcc Fe and ferromagnetic fcc Ni.", "r²SCAN puts the magnetic metals Cr, Fe and Co too low in energy beside many of their compounds, so one that has been made can seem unstable, most of all where that element is among its competing phases. In our tests, the formation energies of CoSb, Co₂P, Zr₂Co, HfCo₂, FeGe, FeSi and Cr₃Si lay about 0.1 to 0.2 eV per atom above measured ones, but those of Pt's alloys with Cr or Fe (CrPt₃, FePt, FePt₃ and Fe₃Pt) lay about as far below.", "r²SCAN can give a metal moments that are too large, or that the real one lacks, and can choose the wrong order."], "values": {"formation_energy_eV_per_atom": 0.011, "energy_above_hull_meV_per_atom": 116, "cohesive_energy_eV_per_atom": 4.65, "band_gap_eV": 0.0, "states_at_fermi_level_per_eV_per_atom": 0.93, "unenhanced_sommerfeld_coefficient_mJ_per_K2_per_mol_of_atoms": 2.19, "density_g_per_cm3": 8.48, "volume_Å3_per_atom": 11.21, "magnetic_order": "ferromagnetic", "kind_of_order_is_decided_in_this_method": true, "net_moment_μB_per_formula_unit": 3.53, "dimensions_of_bonding": 3, "is_polar": false, "nearest_neighbours_Å": {"Fe–Ni": 2.51}, "neighbours": {"Fe": "6 Ni at 2.51 Å and 6 Fe at 2.52 Å [cuboctahedron]", "Ni": "6 Fe at 2.51 Å and 6 Ni at 2.52 Å [anticuboctahedron]"}, "lowest_mixture_of_other_formulas": [{"formula": "FeNi3", "space_group": "Pm-3m", "share_of_atoms": 0.609, "formation_energy_eV_per_atom": -0.13, "structure_is_from": "the Materials Project"}, {"formula": "Fe8Ni", "space_group": "I4/mmm", "share_of_atoms": 0.391, "formation_energy_eV_per_atom": -0.044, "structure_is_from": "Alexandria"}], "energy_above_that_mixture_meV_per_atom": 108}, "measured": ["Measured on FeNi (tetrataenite, P4/mmm): density 8.275 g/cm³ (calculated from cell).", "Measured on FeNi (alloy, Fm-3m): saturation moment per atom 1.64 μB (magnetic induction).", "Measured on Fe0.5Ni0.5 (alloy, Fm-3m): saturation moment per atom 1.56 μB (single crystal, 300 K, disordered, volume magnetization).", "Measured on FeNi (P4/mmm): volume 11.49 Å³/atom (diffraction)."], "structure": {"cell": {"a": 2.515, "c": 8.183}, "sites": [["Fe", "2a", 0, 0, 0], ["Ni", "2c", "1/3", "2/3", 0.25]], "relaxed_in": "r²SCAN", "before_relaxation": {"source": "a calculated one from the Alexandria database", "space_group": "P6_3/mmc", "cell": {"a": 2.528, "c": 8.221}, "sites": [["Fe", "2a", 0, 0, 0], ["Ni", "2c", "1/3", "2/3", 0.25]]}}, "notes_on_the_results": {"notes": ["The crystal lies 116 meV per atom above another structure of this formula, a measured one (COD 9010017) in space group P4/mmm. That structure has a formation energy of −0.105 eV per atom and 11.2 Å³ per atom, and is listed with 2 atoms in its primitive cell. On its own mesh of k-points, that structure's gap is zero in r²SCAN."]}, "run_times": {"relaxation_and_ground_state": ["The learned potential PET-OMat, first guess at the structure, which DFT may not use (4 atoms): 9 s on 4 vCPUs (AMD EPYC).", "r²SCAN single point, 10 runs: from 7 s (4 atoms, 243 k-points, spin-polarised) to 29 s (8 atoms, 640 k-points, spin-polarised, light settings) on 4 vCPUs (Intel Xeon), summing to 2.5 min.", "r²SCAN single point, 6 runs (spin-polarised): from 8 s (8 atoms, 900 k-points, light settings) to 28 s (16 atoms, 320 k-points, light settings) on 16 vCPUs, summing to 1.8 min.", "r²SCAN relaxation (4 atoms, 1,125 k-points, spin-polarised, 6 steps): 16 s on 4 vCPUs (Intel Xeon).", "r²SCAN relaxation, 3 runs (spin-polarised): from 13 s (4 atoms, 5,408 k-points, 6 steps) to 20 s (8 atoms, 448 k-points, 7 steps) on 16 vCPUs, summing to 50 s.", "r²SCAN single point with band energies (4 atoms, 5,408 k-points, bands at 358 k-points, spin-polarised): 12 s on 16 vCPUs (Intel Xeon).", "Together these used 57 vCPU-minutes."]}}